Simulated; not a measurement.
{"formula": "CsAuSiS3", "space_group": "C2/m", "property": "effective masses", "method": {"name": "r²SCAN+rVV10 without spin–orbit coupling or phonons, as the bare bands' conductivity masses, averaged over each edge's carriers at 300 K", "program": "The DFT code and BoltzTraP2 26.3.1", "known_error": "In our tests against HSE06 with spin–orbit coupling, r²SCAN's mean masses were 8% off for the electrons of 12 semiconductors and 13% off for the holes of nine, which were mostly too light."}, "notes": ["A carrier's mass is the harmonic mean over directions.", "The distance to the next band is the least at one k-point, among the states within 0.1 eV of the edge.", "Spin–orbit coupling on its heavy atoms can change the masses markedly.", "Coordinates of k are in the reciprocal axes of the conventional cell.", "The remaining notes are on the crystal's structure and ground state.", "The gap in r²SCAN+rVV10 is typically 20 to 30% too narrow, by our tests."], "structure": {"cell": {"a": 12.875, "b": 7.178, "c": 7.936, "beta": 113.75}, "sites": [["Cs", "4i", 0.1606, 0, 0.7528], ["Au", "4g", 0, 0.258, 0], ["Si", "4i", 0.4382, 0, 0.6144], ["S", "4i", 0.3807, 0, 0.3162], ["S", "8j", 0.1145, 0.248, 0.3096]], "relaxed_in": "r²SCAN+rVV10", "starting_structure": "a calculated one from the Alexandria database"}, "values": {"electron_mass_mₑ": 0.48, "electron_masses_by_direction_mₑ": {"along b": 0.23, "along c": 0.58, "normal to the bc plane": 3.4}, "electron_density_of_states_mass_mₑ": 0.77, "effective_density_of_conduction_states_at_300_K_per_cm3": 1.7e+19, "conduction_bottom_at": "zone-boundary point k = (0, 0, 0.5)", "distance_to_the_next_conduction_band_eV": 0.57, "hole_mass_mₑ": 1.1, "hole_masses_by_direction_mₑ": {"along b": 1.0, "at 3° from [10−1]": 1.1, "at 21° from the normal to the ab plane": 1.2}, "hole_density_of_states_mass_mₑ": 1.1, "effective_density_of_valence_states_at_300_K_per_cm3": 2.7e+19, "valence_top_at": "Γ", "distance_to_the_next_valence_band_eV": 0.24}, "ground_state": {"method": "r²SCAN+rVV10", "program": "dft", "energy_above_hull_meV_per_atom": 0, "magnetic_order": "none"}, "run_times": {"this_property": ["r²SCAN+rVV10 single point with band energies, 6 runs (12 atoms, 30 k-points): from 10 s (bands at 55 k-points) to 28 s (bands at 253 k-points) on 16 vCPUs (Intel Xeon), summing to 2.0 min.", "BoltzTraP2, band interpolation and Boltzmann transport (12 atoms, 4 bands, 768 irreducible k-points): 30 s on 4 vCPUs (AMD EPYC).", "Together these used 35 vCPU-minutes."]}}